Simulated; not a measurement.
{"formula": "GaN", "space_group": "P6_3mc", "property": "the gap, split-off energies, and Rashba and valley splittings of an insulator", "method": {"name": "a study of the band edges with spin–orbit coupling, starting from the crystal as relaxed in r²SCAN", "program": "dft", "settings": {"functional": "r2SCAN"}, "run_in": "r²SCAN with spin–orbit coupling", "as_run": ["The DFT code calculated the crystal again in r²SCAN with spin–orbit coupling, self-consistently and with no atom moved."], "in_general": "The DFT code finds the band edges self-consistently with spin–orbit coupling, on the ground state's structure. A Rashba or other linear coefficient is half the slope at which the spins' branches part, from where time reversal joins them. In r²SCAN, split-off energies lie typically 5% under the measurements in Carrier and Wei (arXiv:cond-mat/0403409). One giant Rashba splitting matches Sakano's photoemission (arXiv:1205.3005). The gaps are too narrow. The DFT code gives the levels and spins. Our own scripts take their differences and slopes, and take the crystal field out of a split-off energy by Hopfield's model."}, "notes": ["The DFT code calculated the crystal again in r²SCAN with spin–orbit coupling, self-consistently and with no atom moved."], "structure": {"cell": {"a": 3.183, "c": 5.183}, "sites": [["Ga", "2b", "1/3", "2/3", 0], ["N", "2b", "1/3", "2/3", 0.3769]], "relaxed_in": "r²SCAN", "starting_structure": "a calculated one from the Materials Project"}, "values": {"band_gap_with_spin–orbit_coupling_in_r²SCAN_in_eV": 2.35, "split-off_energy_of_the_valence_edge_in_r²SCAN_in_eV": null, "spin_splitting_at_the_valence_edge_in_r²SCAN_in_meV": 0, "linear_coefficient_of_the_valence_edge's_spin_splitting_in_r²SCAN_in_eV_Å": 0.0, "share_of_Rashba's_pattern_in_the_valence_edge's_spins_in_r²SCAN_in_%": 0, "share_of_the_valence_edge's_spins_on_one_axis_in_r²SCAN_in_%": null, "overall_share_of_the_valence_edge's_spins_on_one_axis_in_r²SCAN_in_%": null, "split-off_energy_of_the_conduction_edge_in_r²SCAN_in_eV": null, "spin_splitting_at_the_conduction_edge_in_r²SCAN_in_meV": 0, "linear_coefficient_of_the_conduction_edge's_spin_splitting_in_r²SCAN_in_eV_Å": 0.01, "share_of_Rashba's_pattern_in_the_conduction_edge's_spins_in_r²SCAN_in_%": 0, "share_of_the_conduction_edge's_spins_on_one_axis_in_r²SCAN_in_%": null, "overall_share_of_the_conduction_edge's_spins_on_one_axis_in_r²SCAN_in_%": null, "valley_splitting_of_the_valence_edge_in_r²SCAN_in_meV": 0}, "notes_on_the_results": {"notes": ["Band gap with the coupling: 2.35 eV, direct, at Γ, against 2.35 eV without it.", "Without the coupling, the valence edge at Γ has three levels within 35 meV. With it, the second pair of levels there lies 4.4 meV lower than the first, and the third 38 meV lower. The closest fit to one threefold level has a split-off energy of 7.8 meV. That doesn't count as a value, since unrelated levels can fit so small an energy by chance.", "Without the coupling, the conduction edge isn't a threefold level that lies clear of the other bands, so it gets no split-off energy.", "Spins at the valence edge: the band's two branches lie within 1 meV of each other. Near Γ they have no splitting that is linear in k, or one with a coefficient under 0.05 eV Å.", "Spins at the conduction edge: the band's two branches lie within 1 meV of each other. Near Γ they have no splitting that is linear in k, or one with a coefficient under 0.05 eV Å."]}, "run_times": {"this_calculation": ["r²SCAN+SOC single point with band energies (4 atoms, 245 k-points, with a search for the band edges over many further k-points): 37 s on 4 vCPUs (Intel Xeon)."]}}